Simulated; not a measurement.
{"formula": "BiAs3S6", "space_group": "P2_1/m", "property": "electronic permittivity and Born charges", "method": {"name": "HSE06 perturbation theory, with the ions held, on the structure from r²SCAN+rVV10", "program": "dft", "known_error": "In our tests of HSE06 on 19 crystals without moments, the electronic permittivity was typically 2% from the measured one, and at worst 35% too low."}, "notes": ["Those differ slightly, which adds to the error of any difference between the runs, and can by itself fail a check.", "The values leave out spin–orbit coupling."], "caution": "Some of these results are doubtful; see the notes after them.", "values": {"electronic_permittivity": null, "refractive_index": null, "principal_refractive_indices": null, "birefringence": null, "reflectance_below_the_gap": null, "electronic_polarisability_Å3_per_formula_unit": null, "electronic_permittivity_tensor": null, "born_charges_e": null}, "structure": {"cell": {"a": 11.305, "b": 3.684, "c": 11.521, "beta": 108.84}, "sites": [["Bi", "2e", 0.1751, 0.25, 0.0098], ["As", "2e", 0.3634, 0.25, 0.4468], ["As", "2e", 0.6052, 0.25, 0.1347], ["As", "2e", 0.9177, 0.25, 0.6611], ["S", "2e", 0.1402, 0.25, 0.4805], ["S", "2e", 0.2471, 0.25, 0.8016], ["S", "2e", 0.5612, 0.25, 0.4012], ["S", "2e", 0.603, 0.25, 0.9392], ["S", "2e", 0.7458, 0.25, 0.7227], ["S", "2e", 0.9775, 0.25, 0.1246]], "relaxed_in": "r²SCAN+rVV10", "starting_structure": "a calculated one from the Alexandria database"}, "ground_state": {"method": "r²SCAN+rVV10", "program": "dft", "energy_above_hull_meV_per_atom": 59, "magnetic_order": "none"}, "notes_on_the_results": {"notes": ["The numbers that follow are only as calculated, and are too unsure to count as results. The response to a field didn't converge with the k-points of our usual mesh, and no finer one was run.", "Electronic permittivity ε∞, with the ions held: 13.11 along b, and from 7.07 to 11.49 in the plane of a and c, with a mean of 10.56. Well below the gap and above the vibrations, the mean gives a refractive index of 3.249, and the birefringence is 0.961.", "Born charges in e, as means over directions, with their range over an element's sites: Bi +5.58, As +3.33 to +4.86, S −3.64 to −2.42.", "Where the gap without exact exchange is narrow or closed, as it is here, HSE06's electronic permittivity can be far off.", "The structure's stability wasn't tested in HSE06. In r²SCAN+rVV10 a vibration at Γ is imaginary, at 46i cm⁻¹.", "The remaining notes are on the crystal's structure and ground state.", "Spin–orbit coupling narrows the gap in r²SCAN+rVV10 little, if at all. In our tests on such compounds of Pb, Bi or Po, that gap was typically 20 to 30% narrower than HSE06's, which may itself be too wide."]}, "run_times": {"this_property": ["HSE06 single point (20 atoms, 18 k-points): 28 s on 16 vCPUs (AMD EPYC).", "HSE06 DFPT permittivity and Born charges with their ground state (20 atoms, 18 k-points): 28 min on 32 vCPUs (AMD EPYC).", "r²SCAN DFPT permittivity and Born charges with their ground state (20 atoms, 18 k-points): 86 s on 16 vCPUs (AMD EPYC).", "r²SCAN DFPT permittivity and Born charges with their ground state (20 atoms, 56 k-points, further k-points of its own for the field's response): 1.9 min on 16 vCPUs (AMD EPYC).", "Together these used 16 vCPU-hours."]}}